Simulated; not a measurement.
{"formula": "RbSc(SeO3)2", "space_group": "P6_3mc", "property": "band gap", "method": {"name": "HSE06, without phonons or spin–orbit coupling, but for the values that name the coupling", "program": "dft"}, "notes": ["HSE06's band edges were sought on its k-mesh, at points where the ground state's bands lie at or near their edges, and where its own levels pointed to a narrower gap. So a place that symmetry doesn't fix is usually taken from those bands, and is only rough.", "Coordinates of k are in the reciprocal axes of the conventional cell."], "structure": {"cell": {"a": 5.622, "c": 12.263}, "sites": [["Rb", "2b", "1/3", "2/3", 0], ["Sc", "2b", "1/3", "2/3", 0.3092], ["Se", "2a", 0, 0, 0.3441], ["Se", "2b", "1/3", "2/3", 0.6527], ["O", "6c", 0.1559, 0.8441, 0.4084], ["O", "6c", 0.4904, 0.5096, 0.7119]], "relaxed_in": "r²SCAN", "starting_structure": "a measured one from the Crystallography Open Database"}, "values": {"band_gap_eV": 5.93, "gap_type": "indirect, but nearly direct", "valence_top_at": "near k = (0.12, 0, 0)", "conduction_bottom_at": "M", "least_direct_gap_eV": 5.95, "least_direct_gap_at": "Γ", "band_gap_with_spin_orbit_eV": 5.93}, "measured": ["Measured: optical gap 4.9 eV (298 K, UV-vis diffuse reflectance)."], "ground_state": {"method": "r²SCAN", "program": "dft", "energy_above_hull_meV_per_atom": 0, "band_gap_eV": 4.72, "magnetic_order": "none"}, "notes_on_the_results": {"notes": ["Spin–orbit coupling doesn't change the gap in r²SCAN on this structure, and so is taken not to change HSE06's."], "on_the_method": {"known_error": "In our tests on crystals other than halides to which it gave 4 to 6 eV, HSE06 missed 14 measured band gaps by 0.4 eV on average, nearly always too narrow, and 28 edges of absorption by as much, either way."}}, "run_times": {"this_property": ["HSE06 single point with band energies (20 atoms, 32 k-points, bands at 3 k-points): 43 s on 16 vCPUs (AMD EPYC).", "r²SCAN+SOC single point with band energies (20 atoms, 32 k-points, with a search for the band edges over many further k-points): 55 s on 16 vCPUs (AMD EPYC).", "Together these used 26 vCPU-minutes.", "Of these, the runs added for a study of the band edges with spin–orbit coupling (methods run: r²SCAN+SOC) used 15 vCPU-minutes.", "A calculation may also rest on runs that weren't added for it."]}}